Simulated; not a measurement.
{"formula": "Ca2AgF6", "space_group": "P4_2/mnm", "property": "Bader charges", "method": {"name": "r²SCAN, with Bader's analysis of the density", "program": "our DFT code", "known_error": "In our tests on over 100 crystals, our DFT code's and VASP's mean charges of an element differed by 0.01 e in the median, and by about 0.3 e at most, in perchlorates, where our DFT code's match a calculation with all the electrons."}, "notes": ["Sites are numbered by element in the order of the structure's list, and are given only where an element's atoms differ by 0.05 e or more.", "A Bader charge is not an oxidation state: in a salt it's usually smaller, and in an alloy it also counts how the atoms share the space.", "Our own script averages the atoms' charges, and gives any maximum of the density on a bond between two like atoms of a non-metal or metalloid to those atoms.", "The remaining notes are on the crystal's structure and ground state.", "r²SCAN can choose the wrong magnetic order, or give one to a crystal that really has none."], "caution": "The crystal's structure or ground state is in some doubt; see the notes after the results.", "structure": {"cell": {"a": 5.044, "c": 10.899}, "sites": [["Ag", "2a", 0, 0, 0], ["Ca", "4e", 0, 0, 0.3328], ["F", "4f", 0.2944, 0.2944, 0], ["F", "8j", 0.3087, 0.3087, 0.3303]], "relaxed_in": "r²SCAN", "starting_structure": "a calculated one from the Alexandria database"}, "values": {"mean_charges_e": {"Ag": 1.3, "Ca": 1.69, "F": -0.78}, "charges_of_unlike_sites_e": {"F1": -0.74, "F2": -0.8}, "mean_basin_volumes_Å3": {"Ag": 15.7, "Ca": 12.0, "F": 16.5}}, "ground_state": {"method": "r²SCAN", "program": "our DFT code", "energy_above_hull_meV_per_atom": 102, "magnetic_order": "antiferromagnetic"}, "notes_on_the_results": {"notes": ["The remaining notes are on the crystal's structure and ground state.", "Without a U, the gap in r²SCAN of a compound with moments on an open d shell can be several times too narrow."]}, "run_times": {"this_property": ["Our DFT code, r²SCAN single point with Bader charges (36 atoms, 72 k-points, spin-polarised): 1.7 min on 16 vCPUs (AMD EPYC)."]}}